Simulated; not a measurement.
{"formula": "ZnMnCr4Te8", "space_group": "F-43m", "property": "band gap and magnetic moments under pressure", "method": {"name": "r²SCAN+rVV10, from cells of slightly less and more volume with the shape and atoms relaxed, at 0 K", "program": "dft", "known_error": "In our tests of r²SCAN on nine mostly stiff crystals without moments, the gap's dE/d ln V was on average 1.0 eV from the measured one and its dE/dP 7 meV per GPa, though a soft crystal's error per GPa can be many times that, and those tests say nothing of a magnet's slopes."}, "notes": ["The remaining notes are on the crystal's structure and ground state.", "r²SCAN+rVV10 can choose the wrong magnetic order, or give one to a crystal that really has none."], "caution": "Some of these results are doubtful; see the notes after them.", "structure": {"cell": {"a": 11.404}, "sites": [["Zn", "4a", 0, 0, 0], ["Mn", "4c", 0.25, 0.25, 0.25], ["Cr", "16e", 0.6251, 0.6251, 0.6251], ["Te", "16e", 0.3852, 0.3852, 0.3852], ["Te", "16e", 0.8658, 0.8658, 0.8658]], "relaxed_in": "r²SCAN+rVV10", "starting_structure": "a guess, made by putting other elements into another crystal's structure, and relaxing or resizing it with learned potentials"}, "values": {"gap_slope_with_pressure_meV_per_GPa": null, "gap_slope_with_log_volume_eV": null, "least_direct_gap_slope_with_log_volume_eV": -1.65, "log_moment_slope_with_log_volume": 0.45, "hydrostatic_bulk_modulus_GPa": 59.1}, "ground_state": {"method": "r²SCAN+rVV10", "program": "dft", "energy_above_hull_meV_per_atom": 0, "band_gap_eV": 0.07, "band_gap_with_spin_orbit_eV": 0.0, "magnetic_order": "ferromagnetic"}, "notes_on_the_results": {"notes": ["With 1% less and more volume (steps of 0.01 in ln V), and the shape and atoms relaxed, in the same magnetic order, the pressure changes by +0.60 and −0.58 GPa, which is a bulk modulus of 59.1 GPa.", "The r²SCAN+rVV10 gap changes by −7 meV when squeezed and by −2 meV when stretched. Those make no single slope, as the bottom of the conduction bands moves to another k-point when stretched. The squeezed side alone gives a dE/d ln V of 0.70 eV and the stretched side −0.19, and neither counts as a result.", "The least direct gap changes by +16 meV when squeezed and by −17 meV when stretched, so its dE/d ln V is −1.65 eV and its dE/dP is 27.9 meV per GPa.", "The integral of the spin density's size, which is 1.46 μB per atom, changes by −0.44% when squeezed and by +0.45% when stretched, so d ln m/d ln V is 0.45. The net moment doesn't change.", "Spin–orbit coupling closes the gap in r²SCAN+rVV10, so these values, which leave it out, may be far off.", "The remaining notes are on the crystal's structure and ground state.", "The gap depends on the magnetic order: on the k-points of the final runs in r²SCAN+rVV10, an order with opposed spins at +14.5 meV per Mn or Cr atom has a gap about 0.4 eV wider than the given order's.", "Calculated moments can open a gap as narrow as this crystal's in one that is really a metal, as r²SCAN's do in TaSe₂, though a real gap may also be wider."]}, "run_times": {"this_property": ["r²SCAN+rVV10 relaxation in a fixed cell, 3 runs (14 atoms, 5×5×5 k-mesh, spin-polarised): from 18 s (1 step) to 30 s (3 steps) on 16 vCPUs (AMD EPYC), summing to 78 s.", "r²SCAN+rVV10 single point with band energies, 3 runs (14 atoms, 5×5×5 k-mesh, bands at 32 k-points, spin-polarised): 26 to 44 s each on 16 vCPUs (AMD EPYC), summing to 97 s.", "Together these used 47 vCPU-minutes."]}}